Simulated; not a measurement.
{"formula": "Pb2EuAl3O8", "space_group": "Pn-3m", "property": "electric field gradients and quadrupole couplings", "method": {"name": "r²SCAN", "program": "dft", "known_error": "In our tests on 74 crystals, none a known magnet or with a U, 83 quadrupole couplings lay typically 10% from the measured ones, but small ones can be far off, and in four salts with nearly degenerate d orbitals Fe's Mössbauer splittings were mostly 1.6 to 3 times too large."}, "notes": ["The gradients are for atoms at rest. Vzz is the tensor's principal value of largest size. A coupling is the size of eQVzz/h, for the isotope's tabulated quadrupole moment Q (Stone, IAEA, INDC(NDS)-0833, 2021). A site's number counts its element's sites in the structure's order.", "Spin–orbit coupling is left out, which can move the gradients at and beside Pb and Eu. In our tests it moved some heavy elements' by next to nothing, and Bi's in Bi₂Se₃ by over half.", "We haven't compared a gradient at Pb with measurement, so the known error doesn't cover it.", "The gradients are those of the magnetic state, whose order, uneven filling of the orbitals or slight distortion can give a site a gradient or an asymmetry that the structure's symmetry forbids. Where it makes a site's atoms differ, the largest is given. An NQR line leaves out the hyperfine field of that order, which would split it.", "The remaining notes are on the crystal's structure and ground state.", "r²SCAN puts Eu's filled 4f levels too high, which narrows the gap of a compound of divalent Eu or closes it, and its volume can be 5% too small. It also binds trivalent Eu too weakly, by about 0.6 eV for each Eu atom beyond its usual error, in our test against measurement.", "Beside the open 4f shell of trivalent Ce, Eu or Yb, the gap in r²SCAN usually opens at the 4f levels, and was 4 to 8 times too narrow in our tests on five oxides.", "r²SCAN can choose the wrong magnetic order, or give one to a crystal that really has none."], "caution": "The crystal's structure or ground state is in some doubt; see the notes after the results.", "values": {"sites": {"Pb": {"Vzz_1e21_V_per_m2": -41.8, "asymmetry": 0.0}, "Eu": {"Vzz_1e21_V_per_m2": null}, "Al": {"Vzz_1e21_V_per_m2": -1.67, "asymmetry": 0.64, "Vzz_axis": "along ⟨110⟩", "isotope": "27Al", "quadrupole_coupling_size_MHz": 5.93, "highest_NQR_line_MHz": 1.67}, "O1": {"Vzz_1e21_V_per_m2": -3.16, "asymmetry": 0.0, "isotope": "17O", "quadrupole_coupling_size_MHz": 1.95, "highest_NQR_line_MHz": 0.586}, "O2": {"Vzz_1e21_V_per_m2": -1.67, "asymmetry": 0.62, "isotope": "17O", "quadrupole_coupling_size_MHz": 1.03, "highest_NQR_line_MHz": 0.291}}}, "structure": {"origin_choice": 2, "cell": {"a": 9.494}, "sites": [["Pb", "8e", 0.384, 0.384, 0.384], ["Eu", "4b", 0, 0, 0], ["Al", "12f", 0.5, 0.25, 0.75], ["O", "8e", 0.1397, 0.1397, 0.1397], ["O", "24k", 0.0925, 0.0925, 0.7628]], "relaxed_in": "r²SCAN", "starting_structure": "a measured one from the Crystallography Open Database"}, "ground_state": {"method": "r²SCAN", "program": "dft", "energy_above_hull_meV_per_atom": 16, "magnetic_order": "ferromagnetic", "kind_of_order_is_decided_in_this_method": false}, "notes_on_the_results": {"notes": ["In 10²¹ V/m², Vzz comes out as −12.2 (asymmetry 0.00) at Eu. That isn't given as a value, since the f shell isn't half full, and this calculation can't be relied on for which of its orbitals are filled.", "By Löwdin's projections, Al's p orbital along the axis of Vzz holds 0.43 electrons, and the two across it 0.40 each on average. These counts move charge from anions to cations, so they compare only between sites with like neighbours, and to about 0.03 electron. In our tests an imbalance of under 0.2 electron followed the gradient poorly.", "The remaining notes are on the crystal's structure and ground state.", "Its Eu has a moment of about 6 μB, which marks it as trivalent, or nearly so. The real trivalent ion has no moment in its ground state, since its orbital moment, which is left out here, cancels its spin. r²SCAN also puts its one empty majority-spin 4f level at or just above the Fermi level, which closes any real gap or makes it far too narrow.", "The magnetic order is undecided, since the lowest states are too close to rank with confidence.", "The gap depends on the order: in r²SCAN and on the same k-points, another state, with opposed spins and no net moment, has a gap that is 0.06 eV wider.", "The ground state's band edges weren't searched for again with spin–orbit coupling, so its gap with that may be too wide."]}, "run_times": {"this_property": ["r²SCAN single point with electric field gradients (56 atoms, 54 k-points, spin-polarised): 57 s on 16 vCPUs (AMD EPYC).", "r²SCAN single point (56 atoms, 54 k-points, spin-polarised): 68 s on 16 vCPUs (AMD EPYC).", "Together these used 33 vCPU-minutes."]}}